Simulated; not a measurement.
{"material": "amorphous Si₂Ta₂O₉ on GaAs", "family": "amorphous insulators on silicon, germanium and other cubic channels", "design": {"channel": "GaAs", "host": "Si", "guest": "Ta", "share": 0.5, "nitrogen": 0}, "what": "one periodic stack of amorphous Si₂Ta₂O₉ and GaAs(001), with two interfaces", "formula": "Ga48Ta20As40O102Si20", "method": "A stack is periodic, with two abrupt interfaces on GaAs(001), and has no native oxide, interlayer, hydrogen or fixed charge. Both of the channel's faces end in Ga. The insulator has just enough extra anions to take the electrons of the faces' cut bonds. The insulator was melted and quenched between the faces by the learned potential PET-MAD, with every mass set to 25 u, under restraints that keep the channel whole, its back bonds free of anions, the anions apart and the film unpolarised. Then r²SCAN relaxed it for up to about eight steps at one k-point, with the channel's inner planes held, and lined up the two sides by the potentials at their atoms. The insulator's edges are medians over 6 cells of the glass alone, which PET-MAD quenched and r²SCAN relaxed. They are from PBE0 with 1/ε∞ of exact exchange, in one snapshot of PET-MAD's zero-point and 300 K vibrations. The channel's edges are HSE06's at r²SCAN's lattice, with the valence edge raised as spin–orbit coupling raises r²SCAN's. The code is our DFT code, but for the channel's lattice and spin–orbit shift and the glass's ε∞, which are VASP's.", "check_against_measurements": {"summary": "This method failed its check, against internal photoemission from one group on 12 channels and photoemission from seven groups on silicon. Between channels, a change in the insulator's conduction edge over the channel's valence edge was 0.68 eV off (root mean square), where 0.5 was allowed and predicting no change gives 0.70. A change of insulator was 0.69 eV off for electrons, against 0.64, and 0.87 for holes, against 0.92. Without silica, both were about twice as far off as predicting no change. Against internal photoemission, the conduction edges of insulators other than silica lay 0.5 eV too low on silicon, on average, and 0.5 eV too high on germanium. Barriers for holes were 0.7 eV too high on average, and Al₂O₃'s and HfO₂'s on silicon 0.9 to 2.3 eV too high. Nine of the alloy channels weren't compared, SiGe among them. The channel's gap, which the barrier for electrons subtracts, is unchecked, as are the density, the permittivity and the bonds.", "properties": {}}, "caveats": ["The potential feels no long-range field, and it sets where the ions near the interface end up, and so the interface's dipole. Melting eight pairs again in r²SCAN moved their mean barriers by up to 0.7 eV, and the standard errors leave that out.", "A stack has a gap if r²SCAN gives it over 0.3 eV at its one k-point. The others are averaged in, and the mean is unsound if they are the majority.", "By our own rule, a cell is partly crystallised if its cations' strongest Bragg peak is over half a perfect crystal's. Glassy ones have 0.15 to 0.4 of it, and some lie between.", "The hybrid's gaps of these glasses can miss those of real films by about 2 eV either way. Silica's is 9.9 eV against a measured 8.9 (Afanas'ev and Stesmans, 2000)."], "this_stack": {"electron_barrier_ev": 1.808, "hole_barrier_ev": 3.715, "r2scan_gap_at_one_k_point_ev": 1.792}, "mean_of_all_stacks": {"electron_barrier_ev": 1.597, "hole_barrier_ev": 3.928, "percent_with_a_gap": 100.0}, "partly_crystallised": false, "strongest_bragg_peak_of_the_cations": 0.183, "mean_atom_of_the_channel_faces": {"bonds_to_insulator_anions": 2.125, "bonds_to_insulator_cations": 0.062, "bonds_along_the_face": 0.0, "share_with_under_four_bonds": 0.062}, "largest_force_left_ev_angstrom": 0.082, "quench_ps": 13.8, "structure_from_learned_potential": {"lattice_angstrom": [[11.336, 0.0, 0.0], [0.0, 11.336, 0.0], [0.0, 0.0, 32.896]], "sites_fractional": [["Ga", 0.0187, 0.0084, 0.4318], ["Ga", 0.2104, 0.2292, 0.4324], ["Ga", 0.0068, 0.5002, 0.4093], ["Ga", 0.2159, 0.7331, 0.4325], ["Ga", 0.4993, 0.02, 0.4264], ["Ga", 0.7289, 0.2451, 0.4328], ["Ga", 0.5317, 0.5007, 0.4291], ["Ga", 0.7432, 0.7427, 0.4348], ["As", 0.1331, 0.3619, 0.3798], ["As", 0.3693, 0.141, 0.3881], ["As", 0.1279, 0.877, 0.3868], ["As", 0.3777, 0.6237, 0.3947], ["As", 0.6328, 0.373, 0.383], ["As", 0.8715, 0.1243, 0.3922], ["As", 0.6253, 0.8765, 0.3906], ["As", 0.8702, 0.641, 0.3838], ["Ga", 0.9925, 0.2428, 0.344], ["Ga", 0.2551, 0.0036, 0.3451], ["Ga", 0.0037, 0.7567, 0.343], ["Ga", 0.2585, 0.5029, 0.3452], ["Ga", 0.4989, 0.2521, 0.3432], ["Ga", 0.7512, 0.0009, 0.3466], ["Ga", 0.4988, 0.7494, 0.3473], ["Ga", 0.7538, 0.5045, 0.3427], ["As", 0.125, 0.125, 0.3015], ["As", 0.375, 0.375, 0.3015], ["As", 0.125, 0.625, 0.3015], ["As", 0.375, 0.875, 0.3015], ["As", 0.625, 0.125, 0.3015], ["As", 0.875, 0.375, 0.3015], ["As", 0.625, 0.625, 0.3015], ["As", 0.875, 0.875, 0.3015], ["Ga", 0.0, 0.0, 0.2585], ["Ga", 0.25, 0.25, 0.2585], ["Ga", 0.0, 0.5, 0.2585], ["Ga", 0.25, 0.75, 0.2585], ["Ga", 0.5, 0.0, 0.2585], ["Ga", 0.75, 0.25, 0.2585], ["Ga", 0.5, 0.5, 0.2585], ["Ga", 0.75, 0.75, 0.2585], ["As", 0.125, 0.375, 0.2154], ["As", 0.375, 0.125, 0.2154], ["As", 0.125, 0.875, 0.2154], ["As", 0.375, 0.625, 0.2154], ["As", 0.625, 0.375, 0.2154], ["As", 0.875, 0.125, 0.2154], ["As", 0.625, 0.875, 0.2154], ["As", 0.875, 0.625, 0.2154], ["Ga", 0.0, 0.25, 0.1723], ["Ga", 0.25, 0.0, 0.1723], ["Ga", 0.0, 0.75, 0.1723], ["Ga", 0.25, 0.5, 0.1723], ["Ga", 0.5, 0.25, 0.1723], ["Ga", 0.75, 0.0, 0.1723], ["Ga", 0.5, 0.75, 0.1723], ["Ga", 0.75, 0.5, 0.1723], ["As", 0.125, 0.125, 0.1292], ["As", 0.375, 0.375, 0.1292], ["As", 0.125, 0.625, 0.1292], ["As", 0.375, 0.875, 0.1292], ["As", 0.625, 0.125, 0.1292], ["As", 0.875, 0.375, 0.1292], ["As", 0.625, 0.625, 0.1292], ["As", 0.875, 0.875, 0.1292], ["Ga", 0.9955, 0.0034, 0.085], ["Ga", 0.2511, 0.2483, 0.0902], ["Ga", 0.9843, 0.5143, 0.0876], ["Ga", 0.2521, 0.7504, 0.0854], ["Ga", 0.5059, 0.9922, 0.086], ["Ga", 0.7481, 0.2584, 0.0829], ["Ga", 0.496, 0.5055, 0.0852], ["Ga", 0.7489, 0.7531, 0.0854], ["As", 0.1169, 0.3779, 0.0543], ["As", 0.3806, 0.1258, 0.0493], ["As", 0.1257, 0.8829, 0.0432], ["As", 0.3917, 0.6459, 0.0413], ["As", 0.6195, 0.3865, 0.0377], ["As", 0.8781, 0.135, 0.0381], ["As", 0.6335, 0.8755, 0.0374], ["As", 0.8784, 0.6469, 0.0414], ["Ga", 0.0424, 0.2402, 0.0038], ["Ga", 0.2505, 0.0196, 0.004], ["Ga", 0.0343, 0.7561, 0.9917], ["Ga", 0.273, 0.4842, 0.024], ["Ga", 0.4798, 0.2543, 0.0018], ["Ga", 0.7333, 0.0311, 0.9948], ["Ga", 0.5668, 0.7615, 0.9762], ["Ga", 0.7484, 0.527, 0.9989], ["Si", 0.5297, 0.0183, 0.8374], ["O", 0.8011, 0.6353, 0.6169], ["O", 0.2018, 0.8816, 0.8082], ["O", 0.2531, 0.6508, 0.8953], ["O", 0.2552, 0.3805, 0.5683], ["O", 0.9912, 0.2449, 0.8558], ["O", 0.8055, 0.8449, 0.5692], ["O", 0.9852, 0.9995, 0.5525], ["O", 0.4313, 0.2994, 0.785], ["O", 0.3963, 0.9593, 0.4648], ["O", 0.9319, 0.4394, 0.6484], ["Si", 0.7707, 0.8969, 0.8448], ["Si", 0.1567, 0.4674, 0.8016], ["O", 0.7161, 0.8333, 0.7337], ["O", 0.2993, 0.0623, 0.6691], ["O", 0.9219, 0.4123, 0.446], ["O", 0.9731, 0.3801, 0.5305], ["O", 0.7559, 0.564, 0.8509], ["Ta", 0.7797, 0.5003, 0.7378], ["O", 0.654, 0.6034, 0.4501], ["Ta", 0.2566, 0.2847, 0.9459], ["O", 0.8105, 0.1556, 0.7403], ["O", 0.1954, 0.2226, 0.8973], ["O", 0.7843, 0.8043, 0.8847], ["O", 0.0452, 0.8699, 0.8755], ["O", 0.7607, 0.7849, 0.4903], ["O", 0.6427, 0.6949, 0.7932], ["Ta", 0.9886, 0.4891, 0.9471], ["O", 0.5014, 0.5422, 0.514], ["O", 0.7403, 0.5122, 0.6824], ["Si", 0.4578, 0.8951, 0.5028], ["O", 0.8915, 0.9698, 0.7047], ["O", 0.1124, 0.5918, 0.4391], ["O", 0.1902, 0.5827, 0.773], ["Ta", 0.5968, 0.2888, 0.7948], ["O", 0.1793, 0.7878, 0.9635], ["O", 0.6027, 0.2117, 0.5284], ["O", 0.3491, 0.9644, 0.96], ["O", 0.1059, 0.1992, 0.5402], ["O", 0.4053, 0.2013, 0.9488], ["O", 0.6725, 0.6388, 0.9586], ["Si", 0.6374, 0.096, 0.5041], ["O", 0.8737, 0.5903, 0.9205], ["O", 0.9731, 0.218, 0.6794], ["O", 0.1374, 0.0638, 0.8462], ["Ta", 0.8648, 0.9207, 0.52], ["Si", 0.805, 0.5082, 0.6371], ["O", 0.3569, 0.7775, 0.7644], ["Si", 0.0472, 0.1145, 0.5738], ["O", 0.3494, 0.237, 0.6177], ["O", 0.3865, 0.4794, 0.6247], ["O", 0.3886, 0.8589, 0.5435], ["Ta", 0.9321, 0.3024, 0.8047], ["O", 0.5673, 0.6391, 0.8788], ["Si", 0.091, 0.6237, 0.4881], ["O", 0.0644, 0.5923, 0.9807], ["O", 0.1245, 0.0572, 0.7192], ["Ta", 0.9676, 0.1122, 0.7223], ["O", 0.4872, 0.3662, 0.565], ["O", 0.938, 0.1887, 0.5963], ["Ta", 0.7345, 0.6495, 0.8989], ["O", 0.6328, 0.9207, 0.8392], ["Si", 0.3248, 0.904, 0.7838], ["O", 0.4281, 0.7262, 0.9512], ["Ta", 0.7011, 0.7774, 0.6078], ["O", 0.3379, 0.3632, 0.9942], ["O", 0.8885, 0.3893, 0.7487], ["Ta", 0.8699, 0.2829, 0.637], ["O", 0.8248, 0.836, 0.8046], ["O", 0.5795, 0.8989, 0.9421], ["O", 0.2363, 0.4814, 0.8418], ["O", 0.3757, 0.6536, 0.6963], ["O", 0.6095, 0.2506, 0.736], ["Si", 0.3748, 0.3623, 0.5949], ["O", 0.0206, 0.0828, 0.9158], ["Ta", 0.2938, 0.7841, 0.9263], ["Si", 0.213, 0.5158, 0.8882], ["O", 0.7407, 0.2243, 0.6673], ["O", 0.7426, 0.3286, 0.4821], ["O", 0.7708, 0.2888, 0.8113], ["Ta", 0.3444, 0.6121, 0.7542], ["O", 0.0182, 0.4488, 0.8104], ["O", 0.8021, 0.0142, 0.9456], ["Ta", 0.5853, 0.3807, 0.5171], ["O", 0.5721, 0.4012, 0.8386], ["O", 0.9472, 0.6067, 0.4957], ["O", 0.2734, 0.8982, 0.8839], ["O", 0.8379, 0.6473, 0.7548], ["Si", 0.2637, 0.0854, 0.7156], ["O", 0.6222, 0.6979, 0.5626], ["Si", 0.7548, 0.9244, 0.6985], ["O", 0.5635, 0.9825, 0.5177], ["Ta", 0.4912, 0.0346, 0.9398], ["O", 0.1638, 0.7467, 0.4865], ["O", 0.8456, 0.0034, 0.8621], ["O", 0.0047, 0.1849, 0.7744], ["O", 0.1776, 0.1573, 0.9827], ["O", 0.5626, 0.881, 0.6027], ["O", 0.3689, 0.0106, 0.5988], ["O", 0.6206, 0.1185, 0.4544], ["Si", 0.325, 0.3286, 0.7541], ["O", 0.1502, 0.5256, 0.5166], ["Si", 0.6978, 0.1672, 0.711], ["O", 0.202, 0.3502, 0.7785], ["O", 0.5763, 0.6656, 0.6418], ["O", 0.7746, 0.0553, 0.5113], ["O", 0.3568, 0.452, 0.7317], ["Si", 0.7546, 0.7554, 0.772], ["O", 0.9469, 0.831, 0.9533], ["O", 0.8549, 0.4237, 0.974], ["O", 0.4213, 0.9558, 0.8154], ["O", 0.952, 0.9162, 0.4722], ["O", 0.7502, 0.8583, 0.6555], ["O", 0.592, 0.1171, 0.9783], ["Si", 0.1602, 0.9236, 0.8535], ["O", 0.5134, 0.773, 0.4856], ["O", 0.6598, 0.0327, 0.6998], ["O", 0.0813, 0.3422, 0.9593], ["Ta", 0.4219, 0.6359, 0.643], ["O", 0.3637, 0.7689, 0.6151], ["O", 0.2993, 0.221, 0.7237], ["O", 0.4405, 0.5769, 0.7981], ["Si", 0.4245, 0.8827, 0.5906], ["Si", 0.0817, 0.1552, 0.8782], ["O", 0.286, 0.4314, 0.9192], ["O", 0.7184, 0.5033, 0.5243], ["O", 0.5803, 0.1348, 0.8152], ["Ta", 0.6136, 0.6578, 0.5089], ["Ta", 0.8672, 0.4525, 0.4972], ["O", 0.2314, 0.3204, 0.4788], ["Ta", 0.9221, 0.9464, 0.9134], ["O", 0.1147, 0.1184, 0.4514], ["O", 0.5127, 0.3738, 0.467], ["Ta", 0.5893, 0.5649, 0.8278], ["O", 0.7581, 0.3941, 0.6106], ["O", 0.0747, 0.4955, 0.8969], ["O", 0.6518, 0.4642, 0.7706], ["Ta", 0.1516, 0.3566, 0.5255], ["Si", 0.29, 0.1056, 0.6227], ["O", 0.4944, 0.0595, 0.8835], ["O", 0.1526, 0.0952, 0.6072], ["O", 0.3266, 0.9983, 0.7471]]}, "structure_after_r2scan": {"lattice_angstrom": [[11.336, 0.0, 0.0], [0.0, 11.336, 0.0], [0.0, 0.0, 32.896]], "sites_fractional": [["Ga", 0.0174, 0.0048, 0.4316], ["Ga", 0.2113, 0.2235, 0.4317], ["Ga", 0.0029, 0.4957, 0.4087], ["Ga", 0.2132, 0.727, 0.4331], ["Ga", 0.4963, 0.0106, 0.4261], ["Ga", 0.7264, 0.2362, 0.432], ["Ga", 0.5296, 0.4944, 0.4291], ["Ga", 0.7434, 0.7366, 0.4351], ["As", 0.1321, 0.3587, 0.38], ["As", 0.3695, 0.1361, 0.3883], ["As", 0.1283, 0.873, 0.3874], ["As", 0.3761, 0.6204, 0.3956], ["As", 0.6323, 0.3685, 0.3829], ["As", 0.8706, 0.1197, 0.3919], ["As", 0.6247, 0.8708, 0.3907], ["As", 0.8701, 0.6397, 0.3836], ["Ga", 0.9908, 0.2407, 0.3439], ["Ga", 0.2535, 0.0014, 0.345], ["Ga", 0.0036, 0.7562, 0.3428], ["Ga", 0.2568, 0.5015, 0.3453], ["Ga", 0.4973, 0.2499, 0.3432], ["Ga", 0.7488, 0.9978, 0.3464], ["Ga", 0.4968, 0.7465, 0.3473], ["Ga", 0.7524, 0.5025, 0.3429], ["As", 0.125, 0.125, 0.3015], ["As", 0.375, 0.375, 0.3015], ["As", 0.125, 0.625, 0.3015], ["As", 0.375, 0.875, 0.3015], ["As", 0.625, 0.125, 0.3015], ["As", 0.875, 0.375, 0.3015], ["As", 0.625, 0.625, 0.3015], ["As", 0.875, 0.875, 0.3015], ["Ga", 0.0, 0.0, 0.2585], ["Ga", 0.25, 0.25, 0.2585], ["Ga", 0.0, 0.5, 0.2585], ["Ga", 0.25, 0.75, 0.2585], ["Ga", 0.5, 0.0, 0.2585], ["Ga", 0.75, 0.25, 0.2585], ["Ga", 0.5, 0.5, 0.2585], ["Ga", 0.75, 0.75, 0.2585], ["As", 0.125, 0.375, 0.2154], ["As", 0.375, 0.125, 0.2154], ["As", 0.125, 0.875, 0.2154], ["As", 0.375, 0.625, 0.2154], ["As", 0.625, 0.375, 0.2154], ["As", 0.875, 0.125, 0.2154], ["As", 0.625, 0.875, 0.2154], ["As", 0.875, 0.625, 0.2154], ["Ga", 0.0, 0.25, 0.1723], ["Ga", 0.25, 0.0, 0.1723], ["Ga", 0.0, 0.75, 0.1723], ["Ga", 0.25, 0.5, 0.1723], ["Ga", 0.5, 0.25, 0.1723], ["Ga", 0.75, 0.0, 0.1723], ["Ga", 0.5, 0.75, 0.1723], ["Ga", 0.75, 0.5, 0.1723], ["As", 0.125, 0.125, 0.1292], ["As", 0.375, 0.375, 0.1292], ["As", 0.125, 0.625, 0.1292], ["As", 0.375, 0.875, 0.1292], ["As", 0.625, 0.125, 0.1292], ["As", 0.875, 0.375, 0.1292], ["As", 0.625, 0.625, 0.1292], ["As", 0.875, 0.875, 0.1292], ["Ga", 0.9958, 0.0025, 0.0853], ["Ga", 0.2514, 0.2482, 0.09], ["Ga", 0.9863, 0.5122, 0.0875], ["Ga", 0.2528, 0.7496, 0.0854], ["Ga", 0.5068, 0.9909, 0.0863], ["Ga", 0.7486, 0.2569, 0.0832], ["Ga", 0.4969, 0.504, 0.0852], ["Ga", 0.7493, 0.7529, 0.0857], ["As", 0.1175, 0.3762, 0.0532], ["As", 0.3794, 0.1223, 0.0496], ["As", 0.1243, 0.8796, 0.0435], ["As", 0.3915, 0.6432, 0.0406], ["As", 0.6185, 0.382, 0.0381], ["As", 0.8768, 0.1316, 0.0385], ["As", 0.6322, 0.8728, 0.038], ["As", 0.8777, 0.6435, 0.0418], ["Ga", 0.041, 0.235, 0.0045], ["Ga", 0.2505, 0.0141, 0.0047], ["Ga", 0.0318, 0.7483, 0.9927], ["Ga", 0.2735, 0.4819, 0.0219], ["Ga", 0.4797, 0.248, 0.0018], ["Ga", 0.7312, 0.0272, 0.9949], ["Ga", 0.5616, 0.7525, 0.9785], ["Ga", 0.7476, 0.5206, 0.0002], ["Si", 0.528, 0.0058, 0.8379], ["O", 0.8019, 0.6227, 0.6168], ["O", 0.2005, 0.8699, 0.8083], ["O", 0.247, 0.6446, 0.8965], ["O", 0.2511, 0.3715, 0.5686], ["O", 0.9928, 0.2335, 0.8551], ["O", 0.8044, 0.836, 0.5697], ["O", 0.9851, 0.9888, 0.5522], ["O", 0.4326, 0.286, 0.7865], ["O", 0.3926, 0.9479, 0.4641], ["O", 0.9305, 0.4258, 0.6476], ["Si", 0.766, 0.8822, 0.8463], ["Si", 0.1564, 0.4566, 0.8023], ["O", 0.7139, 0.8239, 0.7355], ["O", 0.2995, 0.0569, 0.6688], ["O", 0.9072, 0.4082, 0.4425], ["O", 0.973, 0.3665, 0.5262], ["O", 0.7537, 0.5547, 0.8512], ["Ta", 0.7789, 0.4878, 0.7379], ["O", 0.6568, 0.5944, 0.4497], ["Ta", 0.2543, 0.277, 0.9463], ["O", 0.81, 0.1455, 0.7392], ["O", 0.1967, 0.2151, 0.8971], ["O", 0.7783, 0.7922, 0.8865], ["O", 0.0429, 0.8626, 0.875], ["O", 0.7595, 0.7778, 0.4908], ["O", 0.6376, 0.6803, 0.793], ["Ta", 0.986, 0.4801, 0.9481], ["O", 0.4988, 0.5324, 0.5124], ["O", 0.7405, 0.4983, 0.6824], ["Si", 0.4562, 0.8831, 0.5016], ["O", 0.8878, 0.9568, 0.7045], ["O", 0.1113, 0.5837, 0.4389], ["O", 0.1904, 0.5684, 0.7724], ["Ta", 0.5983, 0.2744, 0.7951], ["O", 0.1798, 0.7776, 0.9657], ["O", 0.5947, 0.1991, 0.5275], ["O", 0.3474, 0.9561, 0.9607], ["O", 0.108, 0.189, 0.5401], ["O", 0.4025, 0.1921, 0.9491], ["O", 0.6683, 0.6298, 0.96], ["Si", 0.6348, 0.0849, 0.5031], ["O", 0.8674, 0.5777, 0.9216], ["O", 0.9705, 0.2061, 0.6788], ["O", 0.1401, 0.0547, 0.846], ["Ta", 0.8626, 0.912, 0.5196], ["Si", 0.8035, 0.4949, 0.6368], ["O", 0.3592, 0.7597, 0.7677], ["Si", 0.0477, 0.1034, 0.573], ["O", 0.3496, 0.2222, 0.6152], ["O", 0.3853, 0.4639, 0.6251], ["O", 0.3885, 0.8452, 0.5425], ["Ta", 0.934, 0.2898, 0.8039], ["O", 0.563, 0.6211, 0.8793], ["Si", 0.0882, 0.6141, 0.4879], ["O", 0.063, 0.5831, 0.9811], ["O", 0.1224, 0.0433, 0.7179], ["Ta", 0.9659, 0.0989, 0.7214], ["O", 0.4843, 0.3572, 0.5641], ["O", 0.9385, 0.1768, 0.5957], ["Ta", 0.7294, 0.6374, 0.9001], ["O", 0.6278, 0.9047, 0.8397], ["Si", 0.324, 0.889, 0.7839], ["O", 0.4275, 0.7195, 0.95], ["Ta", 0.7007, 0.7639, 0.6072], ["O", 0.3386, 0.3566, 0.9942], ["O", 0.8899, 0.3792, 0.7486], ["Ta", 0.8678, 0.2699, 0.6362], ["O", 0.8209, 0.8194, 0.8065], ["O", 0.5786, 0.8931, 0.9455], ["O", 0.2329, 0.4758, 0.8429], ["O", 0.3795, 0.6387, 0.6969], ["O", 0.6086, 0.2379, 0.7361], ["Si", 0.3721, 0.3505, 0.5939], ["O", 0.0216, 0.0749, 0.9154], ["Ta", 0.2909, 0.7776, 0.9273], ["Si", 0.2075, 0.5096, 0.8893], ["O", 0.7376, 0.2126, 0.6667], ["O", 0.7398, 0.3141, 0.4823], ["O", 0.7731, 0.2752, 0.8108], ["Ta", 0.3456, 0.596, 0.7539], ["O", 0.0176, 0.4379, 0.8102], ["O", 0.8044, 0.0095, 0.9464], ["Ta", 0.5827, 0.3683, 0.5159], ["O", 0.5752, 0.3848, 0.8395], ["O", 0.9445, 0.5954, 0.495], ["O", 0.2713, 0.8904, 0.8843], ["O", 0.8349, 0.6351, 0.7553], ["Si", 0.2621, 0.0695, 0.7154], ["O", 0.6245, 0.6843, 0.5617], ["Si", 0.7512, 0.911, 0.699], ["O", 0.5625, 0.9697, 0.5163], ["Ta", 0.4892, 0.0274, 0.9407], ["O", 0.1578, 0.7391, 0.4868], ["O", 0.8403, 0.9905, 0.8628], ["O", 0.0049, 0.1712, 0.7735], ["O", 0.1756, 0.1512, 0.9835], ["O", 0.5609, 0.8655, 0.6022], ["O", 0.3664, 0.9928, 0.5995], ["O", 0.6197, 0.1078, 0.4535], ["Si", 0.3243, 0.3131, 0.7562], ["O", 0.1483, 0.5165, 0.5163], ["Si", 0.6961, 0.1554, 0.7103], ["O", 0.2031, 0.3362, 0.7815], ["O", 0.5764, 0.6499, 0.6407], ["O", 0.7721, 0.047, 0.5119], ["O", 0.3541, 0.4342, 0.7323], ["Si", 0.7508, 0.7417, 0.773], ["O", 0.9476, 0.8229, 0.953], ["O", 0.8539, 0.4153, 0.9763], ["O", 0.4185, 0.9499, 0.8143], ["O", 0.9472, 0.9127, 0.4715], ["O", 0.7451, 0.8422, 0.6564], ["O", 0.591, 0.1135, 0.9784], ["Si", 0.1594, 0.914, 0.8534], ["O", 0.5121, 0.7617, 0.484], ["O", 0.6575, 0.0205, 0.7], ["O", 0.0791, 0.3333, 0.9592], ["Ta", 0.4223, 0.6204, 0.6429], ["O", 0.3627, 0.7519, 0.6144], ["O", 0.2978, 0.2016, 0.7279], ["O", 0.4411, 0.5555, 0.7976], ["Si", 0.4226, 0.866, 0.59], ["Si", 0.0845, 0.146, 0.878], ["O", 0.2806, 0.4257, 0.9204], ["O", 0.715, 0.4906, 0.5234], ["O", 0.584, 0.1207, 0.8162], ["Ta", 0.6116, 0.6466, 0.5079], ["Ta", 0.863, 0.442, 0.4952], ["O", 0.2352, 0.3118, 0.4787], ["Ta", 0.9217, 0.9394, 0.9137], ["O", 0.1121, 0.116, 0.4511], ["O", 0.5107, 0.3639, 0.4659], ["Ta", 0.5887, 0.5488, 0.8284], ["O", 0.755, 0.3818, 0.6104], ["O", 0.069, 0.4891, 0.8973], ["O", 0.6529, 0.449, 0.7712], ["Ta", 0.1514, 0.3468, 0.5244], ["Si", 0.2892, 0.0922, 0.6217], ["O", 0.493, 0.0461, 0.8839], ["O", 0.1516, 0.0804, 0.6067], ["O", 0.322, 0.9731, 0.7444]]}, "definitions": "The barrier for holes is the channel's valence edge less the insulator's, and that for electrons is the insulator's conduction edge less the channel's. By our own rule, the glass's valence edge passes over one filled level for every 20 anions, which in oxides usually puts it 0.2 to 0.7 eV under the highest, and with nitrogen can put it further. Its conduction edge passes over up to as many empty levels that are spread over fewer than ten atoms.", "run_times": ["r²SCAN and HSE06 on the channel's crystal in our DFT code (8 atoms): 46 s on 16 vCPUs (Intel Xeon).", "melt, quench and vibrations of the glass with PET-MAD, 6 runs (104 atoms): 1,718 to 2,191 s each on 4 vCPUs (AMD EPYC).", "r²SCAN relaxation of the glass in our DFT code, 6 runs (104 atoms): 182 to 539 s each on 16 vCPUs (AMD EPYC, Intel Xeon).", "levels of the glass in our DFT code, once with HSE06 and twice with dielectric-dependent PBE0, 6 runs (104 atoms): 229 to 577 s each on 16 vCPUs (AMD EPYC, Intel Xeon).", "melt and quench of the insulator on the channel with PET-MAD, 10 runs (230 atoms): 850 to 1,255 s each on 16 vCPUs (AMD EPYC, Intel Xeon).", "r²SCAN relaxation of the stack in our DFT code, 10 runs (230 atoms): 237 to 478 s each on 16 vCPUs (AMD EPYC, Intel Xeon)."]}